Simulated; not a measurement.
{"series": "Crystals in Fm-3m with 1 S and 1 X in the primitive cell: Hall coefficients", "what_changes": "the element X, and at times its site or the structure's type", "about": "These values are gathered from the members' own records, and the series may have further members that aren't given here. A pair of members is compared in the methods that have both. The methods disagree on it if two put it in opposite orders, each by more than any stated margin, and it's otherwise too close to tell if one is within that margin. Signs are counted likewise. A percentage is null where the mean size is within the margin. Agreement between methods doesn't show that they're right.", "quantities": [{"quantity": "the mean weak-field Hall coefficient at 295 K, for equal mean free paths, in 1e-10 m³/C", "methods_and_checks": ["Plane-wave PAW DFT, on perfect crystals at zero pressure, some of which may really be disordered, or stable only at another pressure or temperature. The main method is r²SCAN. Every method takes the main one's 0 K lattice. The transport is semiclassical, and the scattering isn't calculated: all states are assumed to have equal paths. The mean is a third of the Hall tensor's trace, and is negative for electrons. Our Hall coefficients missed their lab check, which was fixed beforehand for equal paths. In 15 nonmagnetic compounds at room temperature, two of them silicides and none an aluminide, the main method's differed from the measured ones by a median 59%, with one sign wrong, and 5 of 14 elements' signs were wrong too. For equal times the compounds' differed by 57%, with no sign wrong. With the phonons' own scattering they differed by 39%, with no sign wrong, in the 14 that gave a value. Most of the measurements are of films or were read off figures, and three doubtful ones were left out. Other studies of three of our worst misses, which we looked for only afterwards, differ from those used by up to tenfold and lie nearer to ours, so these figures may overstate our errors up to twofold."], "members": [{"member": "ScS (Fm-3m)", "r²SCAN": -1.76, "PBEsol": -1.76, "LAK": -1.76, "HSE06": -1.79}, {"member": "YS (Fm-3m)", "r²SCAN": -2.1, "PBEsol": -2.09, "LAK": -2.1, "HSE06": -2.08, "r²SCAN with spin–orbit coupling": -2.09}, {"member": "LaS (Fm-3m)", "note": "Dispersion may matter to its structure, and was left out, so any weakly bound layers or chains may lie too far apart.", "r²SCAN": -2.69, "PBEsol": -2.72, "LAK": -2.68, "HSE06": -2.77, "r²SCAN with spin–orbit coupling": -2.67}, {"member": "LuS (Fm-3m)", "r²SCAN": -1.9, "PBEsol": -1.83, "LAK": -1.91, "HSE06": -1.9, "r²SCAN with spin–orbit coupling": -1.84}], "agreement": {"margin": 0.05, "all methods": {"on_each_member's_sign": {"agree": 4, "disagree": 0}, "on_each_pair's_order": {"agree": 6, "disagree": 0}}, "PBEsol against r²SCAN": {"on_each_member's_sign": {"agree": 4, "disagree": 0}, "on_each_pair's_order": {"agree": 6, "disagree": 0}, "mean_difference": 0.0125, "mean_absolute_difference_as_percent_of_the_mean_size": 1.3, "mean_absolute_difference_in_changes_between_members_as_percent_of_their_mean_size": 10.4}, "LAK against r²SCAN": {"on_each_member's_sign": {"agree": 4, "disagree": 0}, "on_each_pair's_order": {"agree": 6, "disagree": 0}, "mean_difference": 0.0, "mean_absolute_difference_as_percent_of_the_mean_size": 0.2, "mean_absolute_difference_in_changes_between_members_as_percent_of_their_mean_size": 2.0}, "HSE06 against r²SCAN": {"on_each_member's_sign": {"agree": 4, "disagree": 0}, "on_each_pair's_order": {"agree": 6, "disagree": 0}, "mean_difference": -0.0225, "mean_absolute_difference_as_percent_of_the_mean_size": 1.5, "mean_absolute_difference_in_changes_between_members_as_percent_of_their_mean_size": 11.0}, "r²SCAN with spin–orbit coupling against r²SCAN": {"on_each_member's_sign": {"agree": 3, "disagree": 0}, "on_each_pair's_order": {"agree": 3, "disagree": 0}, "mean_difference": 0.03, "mean_absolute_difference_as_percent_of_the_mean_size": 1.3, "mean_absolute_difference_in_changes_between_members_as_percent_of_their_mean_size": 6.3}}}, {"quantity": "the mean weak-field Hall coefficient at 295 K, for equal relaxation times, in 1e-10 m³/C", "methods_and_checks": ["Plane-wave PAW DFT, on perfect crystals at zero pressure, some of which may really be disordered, or stable only at another pressure or temperature. The main method is r²SCAN. Every method takes the main one's 0 K lattice. The transport is semiclassical, and the scattering isn't calculated: all states are assumed to have equal times. The mean is a third of the Hall tensor's trace, and is negative for electrons. Our Hall coefficients missed their lab check, which was fixed beforehand for equal paths. In 15 nonmagnetic compounds at room temperature, two of them silicides and none an aluminide, the main method's differed from the measured ones by a median 59%, with one sign wrong, and 5 of 14 elements' signs were wrong too. For equal times the compounds' differed by 57%, with no sign wrong. With the phonons' own scattering they differed by 39%, with no sign wrong, in the 14 that gave a value. Most of the measurements are of films or were read off figures, and three doubtful ones were left out. Other studies of three of our worst misses, which we looked for only afterwards, differ from those used by up to tenfold and lie nearer to ours, so these figures may overstate our errors up to twofold."], "members": [{"member": "ScS (Fm-3m)", "r²SCAN": -1.77, "PBEsol": -1.76, "LAK": -1.78, "HSE06": -1.78}, {"member": "YS (Fm-3m)", "r²SCAN": -2.23, "PBEsol": -2.2, "LAK": -2.24, "HSE06": -2.24, "r²SCAN with spin–orbit coupling": -2.23}, {"member": "LaS (Fm-3m)", "note": "Dispersion may matter to its structure, and was left out, so any weakly bound layers or chains may lie too far apart.", "r²SCAN": -2.83, "PBEsol": -2.83, "LAK": -2.82, "HSE06": -2.82, "r²SCAN with spin–orbit coupling": -2.83}, {"member": "LuS (Fm-3m)", "r²SCAN": -1.96, "PBEsol": -1.9, "LAK": -1.99, "HSE06": -1.98, "r²SCAN with spin–orbit coupling": -1.95}], "agreement": {"margin": 0.05, "all methods": {"on_each_member's_sign": {"agree": 4, "disagree": 0}, "on_each_pair's_order": {"agree": 6, "disagree": 0}}, "PBEsol against r²SCAN": {"on_each_member's_sign": {"agree": 4, "disagree": 0}, "on_each_pair's_order": {"agree": 6, "disagree": 0}, "mean_difference": 0.025, "mean_absolute_difference_as_percent_of_the_mean_size": 1.1, "mean_absolute_difference_in_changes_between_members_as_percent_of_their_mean_size": 5.8}, "LAK against r²SCAN": {"on_each_member's_sign": {"agree": 4, "disagree": 0}, "on_each_pair's_order": {"agree": 6, "disagree": 0}, "mean_difference": -0.01, "mean_absolute_difference_as_percent_of_the_mean_size": 0.7, "mean_absolute_difference_in_changes_between_members_as_percent_of_their_mean_size": 3.5}, "HSE06 against r²SCAN": {"on_each_member's_sign": {"agree": 4, "disagree": 0}, "on_each_pair's_order": {"agree": 6, "disagree": 0}, "mean_difference": -0.0075, "mean_absolute_difference_as_percent_of_the_mean_size": 0.6, "mean_absolute_difference_in_changes_between_members_as_percent_of_their_mean_size": 2.6}, "r²SCAN with spin–orbit coupling against r²SCAN": {"on_each_member's_sign": {"agree": 3, "disagree": 0}, "on_each_pair's_order": {"agree": 3, "disagree": 0}, "mean_difference": 0.00333, "mean_absolute_difference_as_percent_of_the_mean_size": 0.1, "mean_absolute_difference_in_changes_between_members_as_percent_of_their_mean_size": 1.1}}}, {"quantity": "the mean weak-field Hall coefficient at 295 K, for the phonons' own scattering, in 1e-10 m³/C", "methods_and_checks": ["Plane-wave PAW DFT, on perfect crystals at zero pressure, some of which may really be disordered, or stable only at another pressure or temperature. The main method is r²SCAN. The linearised Boltzmann equation was solved at 295 K, at each functional's own 0 K lattice and without spin–orbit coupling, with harmonic phonons and their couplings from density-functional perturbation theory. It leaves out thermal expansion, anharmonicity, defects and all other scattering. The mean is a third of the Hall tensor's trace, and is negative for electrons. Our Hall coefficients missed their lab check, which was fixed beforehand for equal paths. In 15 nonmagnetic compounds at room temperature, two of them silicides and none an aluminide, the main method's differed from the measured ones by a median 59%, with one sign wrong, and 5 of 14 elements' signs were wrong too. For equal times the compounds' differed by 57%, with no sign wrong. With the phonons' own scattering they differed by 39%, with no sign wrong, in the 14 that gave a value. Most of the measurements are of films or were read off figures, and three doubtful ones were left out. Other studies of three of our worst misses, which we looked for only afterwards, differ from those used by up to tenfold and lie nearer to ours, so these figures may overstate our errors up to twofold."], "members": [{"member": "ScS (Fm-3m)", "note": "In RPBE the program warned that its phonons hadn't converged with their meshes.", "r²SCAN": -1.51, "PBEsol": -1.54, "RPBE": -1.4}, {"member": "YS (Fm-3m)", "r²SCAN": -2.4, "PBEsol": -2.29, "RPBE": -2.45}, {"member": "LaS (Fm-3m)", "note": "Dispersion may matter to its structure, and was left out, so any weakly bound layers or chains may lie too far apart.", "r²SCAN": -2.93, "PBEsol": -2.83, "RPBE": -3.01}, {"member": "LuS (Fm-3m)", "note": "In r²SCAN and RPBE the program warned that its phonons hadn't converged with their meshes.", "r²SCAN": -2.07, "PBEsol": -1.98, "RPBE": -2.06}], "agreement": {"margin": 0.05, "all methods": {"on_each_member's_sign": {"agree": 4, "disagree": 0}, "on_each_pair's_order": {"agree": 6, "disagree": 0}}, "PBEsol against r²SCAN": {"on_each_member's_sign": {"agree": 4, "disagree": 0}, "on_each_pair's_order": {"agree": 6, "disagree": 0}, "mean_difference": 0.0675, "mean_absolute_difference_as_percent_of_the_mean_size": 3.7, "mean_absolute_difference_in_changes_between_members_as_percent_of_their_mean_size": 9.4}, "RPBE against r²SCAN": {"on_each_member's_sign": {"agree": 4, "disagree": 0}, "on_each_pair's_order": {"agree": 6, "disagree": 0}, "mean_difference": -0.0025, "mean_absolute_difference_as_percent_of_the_mean_size": 2.8, "mean_absolute_difference_in_changes_between_members_as_percent_of_their_mean_size": 13.7}}}, {"quantity": "the transverse magnetoresistance at 295 K, in 10 T and for a path of 10 nm, in %", "methods_and_checks": ["Plane-wave PAW DFT, on perfect crystals at zero pressure, some of which may really be disordered, or stable only at another pressure or temperature. The main method is r²SCAN. Every method takes the main one's 0 K lattice. The transport is semiclassical, and the scattering isn't calculated: all states are assumed to have equal paths. It's a mean over three axes at right angles, and has no lab check."], "members": [{"member": "ScS (Fm-3m)", "r²SCAN": 0.76, "PBEsol": 0.74, "LAK": 0.77, "HSE06": 0.73}, {"member": "YS (Fm-3m)", "r²SCAN": 0.55, "PBEsol": 0.56, "LAK": 0.54, "HSE06": 0.51, "r²SCAN with spin–orbit coupling": 0.52}, {"member": "LaS (Fm-3m)", "note": "Dispersion may matter to its structure, and was left out, so any weakly bound layers or chains may lie too far apart.", "r²SCAN": 0.14, "PBEsol": 0.12, "LAK": 0.14, "HSE06": 0.12, "r²SCAN with spin–orbit coupling": 0.14}, {"member": "LuS (Fm-3m)", "r²SCAN": 0.56, "PBEsol": 0.59, "LAK": 0.54, "HSE06": 0.52, "r²SCAN with spin–orbit coupling": 0.46}], "agreement": {"margin": 0.01, "all methods": {"on_each_member's_sign": {"agree": 4, "disagree": 0}, "on_each_pair's_order": {"agree": 5, "disagree": 1}}, "PBEsol against r²SCAN": {"on_each_member's_sign": {"agree": 4, "disagree": 0}, "on_each_pair's_order": {"agree": 5, "disagree": 0, "too_close_to_tell": 1}, "mean_difference": 0.0, "mean_absolute_difference_as_percent_of_the_mean_size": 4.0, "mean_absolute_difference_in_changes_between_members_as_percent_of_their_mean_size": 9.6}, "LAK against r²SCAN": {"on_each_member's_sign": {"agree": 4, "disagree": 0}, "on_each_pair's_order": {"agree": 5, "disagree": 0, "too_close_to_tell": 1}, "mean_difference": -0.005, "mean_absolute_difference_as_percent_of_the_mean_size": 2.0, "mean_absolute_difference_in_changes_between_members_as_percent_of_their_mean_size": 5.3}, "HSE06 against r²SCAN": {"on_each_member's_sign": {"agree": 4, "disagree": 0}, "on_each_pair's_order": {"agree": 5, "disagree": 0, "too_close_to_tell": 1}, "mean_difference": -0.0325, "mean_absolute_difference_as_percent_of_the_mean_size": 6.5, "mean_absolute_difference_in_changes_between_members_as_percent_of_their_mean_size": 3.7}, "r²SCAN with spin–orbit coupling against r²SCAN": {"on_each_member's_sign": {"agree": 3, "disagree": 0}, "on_each_pair's_order": {"agree": 2, "disagree": 0, "too_close_to_tell": 1}, "mean_difference": -0.0433, "mean_absolute_difference_as_percent_of_the_mean_size": 10.4, "mean_absolute_difference_in_changes_between_members_as_percent_of_their_mean_size": 23.8}}}]}